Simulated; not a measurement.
{"formula": "Ba3Sr3ZnIn2", "space_group": "P-62m", "property": "plasma frequency and Fermi velocity", "method": {"name": "r²SCAN", "program": "The DFT code and BoltzTraP2 26.3.1", "known_error": "In our tests on 28 metals, its plasma frequencies missed the measured ones by 13% in the median and were mostly too high, most of all in the magnets Fe and FeSn, at 1.7 and 2.6 times the measured."}, "notes": ["BoltzTraP2 interpolated the bands from 360 irreducible k-points. The sums over the Fermi surface are at 300 K, without spin–orbit coupling. The plasma frequency is Drude's, unscreened. All electrons are taken to have one mean free path λ, which isn't calculated. Correlations that make electrons heavier are left out.", "These are the figures of the magnetic order that is given, and can change much with that order.", "The remaining notes are on the crystal's structure and ground state.", "r²SCAN can give a metal moments that are too large, or that the real one lacks, and can choose the wrong order."], "structure": {"cell": {"a": 9.71, "c": 4.651}, "sites": [["Ba", "3f", 0.2517, 0, 0], ["Sr", "3g", 0.5858, 0, 0.5], ["Zn", "1b", 0, 0, 0.5], ["In", "2c", "1/3", "2/3", 0]], "relaxed_in": "r²SCAN", "starting_structure": "a calculated one from the Alexandria database"}, "values": {"plasma_frequency_eV": 2.05, "rms_fermi_velocity_1e5_m_per_s": 2.68, "resistivity_times_mean_free_path_1e-16_ohm_m2": 35.7, "lowest_plasma_frequency_eV": 1.45, "highest_plasma_frequency_eV": 2.89, "resistivity_times_mean_free_path_along_best_axis_1e-16_ohm_m2": 21.4, "resistivity_times_mean_free_path_along_worst_axis_1e-16_ohm_m2": 53.6, "spin_polarisation_of_current_percent": -2}, "ground_state": {"method": "r²SCAN", "program": "dft", "energy_above_hull_meV_per_atom": 100, "magnetic_order": "ferromagnetic"}, "notes_on_the_results": {"notes": ["The plasma frequency is 1.45 eV in the ab plane and 2.89 along c, with a root mean square of 2.05.", "The resistivity times λ is 53.6 × 10⁻¹⁶ Ω m² in the ab plane and 21.4 along c, with a harmonic mean of 35.7.", "The mean plasma frequency is 1.43 eV for the majority spin and 1.46 eV for the minority spin, which add in squares. In these sums the two spins have 0.20 and 0.74 states per eV and atom, with root-mean-square velocities of 4.07 and 2.16 × 10⁵ m/s. With one relaxation time, the current's spin polarisation is 2%, in favour of the minority spin."]}, "run_times": {"this_property": ["r²SCAN single point with band energies, 7 runs (9 atoms, 300 k-points, spin-polarised): from 43 s (bands at 30 k-points) to 2.4 min (bands at 320 k-points) on 16 vCPUs (Intel Xeon), summing to 11 min.", "BoltzTraP2, band interpolation and Boltzmann transport, 4 runs (9 atoms, 13 bands): from 4 s (154 irreducible k-points) to 6 s (360 irreducible k-points) on 4 vCPUs (Intel Xeon), summing to 21 s.", "Together these used 3.0 vCPU-hours."]}}